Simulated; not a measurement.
{"formula": "MnSnTe2", "space_group": "R-3m", "property": "relaxed structure and formation energy", "method": {"name": "r²SCAN+rVV10", "program": "our DFT code", "known_error": "On compounds with a large volume per atom in our tests, it missed measured formation enthalpies by 0.06 eV per atom and volumes by 1.7% on average. Its competing phases and elements may have used one too. Put on one zero, their energies agreed within 0.13 meV per atom in nine of ten, but about one magnetic run in fifty ended in another state."}, "notes": ["A learned potential took the relaxation's first steps, and DFT finished it. No distortion of lower symmetry was looked for, except any that an order of spins or orbitals brings, so the crystal may be unstable against one.", "The values with spin–orbit coupling rest on a further run, with no atom moved and the spins started along c. All the others leave it out. In our tests on six compounds, our DFT code and VASP differed by 0.01 eV per atom on average in the coupling's effect on the formation energy.", "The hull is built from a list of measured and predicted phases of these elements, in the same method. Most of those were relaxed by a learned potential and then loosely by DFT, which in a few left the potential's cell as it was.", "In our tests the cohesive energies of 22 transition metals missed by 0.4 eV per atom on average, and a compound carries its elements' errors in proportion.", "The states at the Fermi level are averaged over about 0.1 eV.", "The formation energy is relative to antiferromagnetic δ-Mn (lower in r²SCAN+rVV10 than its usual form), grey Sn and trigonal Te.", "Our list of phases has no other structure of this formula, so none was compared.", "The relaxed crystal is itself among the listed phases, one from the Materials Project.", "r²SCAN+rVV10 can give a metal moments that are too large, or that the real one lacks, and can choose the wrong order."], "caution": "Some of these results are doubtful; see the notes after them.", "structure": {"cell": {"a": 4.279, "c": 21.269}, "sites": [["Mn", "3a", 0, 0, 0], ["Sn", "3b", 0, 0, 0.5], ["Te", "6c", 0, 0, 0.2588]], "relaxed_in": "r²SCAN+rVV10", "before_relaxation": {"source": "a calculated one from the Alexandria database", "space_group": "R-3m", "cell": {"a": 4.301, "c": 21.306}, "sites": [["Mn", "3a", 0, 0, 0], ["Sn", "3b", 0, 0, 0.5], ["Te", "6c", 0, 0, 0.2602]]}}, "values": {"formation_energy_eV_per_atom": -0.372, "energy_above_hull_meV_per_atom": 54, "cohesive_energy_eV_per_atom": 3.36, "band_gap_eV": 0.0, "states_at_fermi_level_per_eV_per_atom": 0.04, "unenhanced_sommerfeld_coefficient_mJ_per_K2_per_mol_of_atoms": 0.1, "density_g_per_cm3": 6.34, "volume_Å3_per_atom": 28.1, "magnetic_order": "antiferromagnetic", "kind_of_order_is_decided_in_this_method": true, "net_moment_μB_per_formula_unit": 0.0, "formation_energy_with_spin_orbit_eV_per_atom": -0.36, "band_gap_with_spin_orbit_eV": 0.0, "states_at_fermi_level_with_spin_orbit_per_eV_per_atom": 0.05, "dimensions_of_bonding": 3, "is_polar": false, "nearest_neighbours_Å": {"Mn–Te": 2.93, "Sn–Te": 3.15}, "neighbours": {"Mn": "6 Te at 2.93 Å [MnTe₆ octahedron, angles 86 to 94°]", "Sn": "6 Te at 3.15 Å [SnTe₆ octahedron, angles 85 to 95°]", "Te": "3 Mn at 2.93 Å and 3 Sn at 3.15 Å"}, "lowest_mixture_of_other_formulas": [{"formula": "MnTe", "space_group": "P4/nmm", "share_of_atoms": 0.5, "formation_energy_eV_per_atom": -0.568, "structure_is_from": "our own calculations"}, {"formula": "SnTe", "space_group": "Fm-3m", "share_of_atoms": 0.5, "formation_energy_eV_per_atom": -0.283, "structure_is_from": "the Materials Project"}], "energy_above_that_mixture_meV_per_atom": 54}, "notes_on_the_results": {"notes": ["Through its 6 Te, Mn shares edges with 6 Mn and 6 Sn, and corners with 6 Sn. Through its 6 Te, Sn shares edges with 6 Mn and 6 Sn, and corners with 6 Mn.", "The MnTe in the mixture lies 12 meV per atom below its usual form, which is in space group P6_3/mmc (COD 1537607).", "A non-collinear magnetic order, of which none was calculated, is likely to be lower.", "It has no gap, as the valence and conduction bands overlap, by at least 0.26 eV.", "With spin–orbit coupling it has no gap, as the valence and conduction bands overlap by at least 0.31 eV. Without it there is none, as they overlap by at least 0.26 eV. The two overlaps come from different k-points, so a change in them needn't all be the coupling's."]}, "run_times": {"relaxation_and_ground_state": ["The learned potential PET-OMat, first guess at the structure, which DFT may not use (4 atoms): 8 s on 4 vCPUs (AMD EPYC).", "Our DFT code, r²SCAN+rVV10 single point, 3 runs (spin-polarised): from 9 s (4 atoms, 108 k-points) to 12 s (8 atoms, 128 k-points, light settings) on 4 vCPUs (AMD EPYC), summing to 32 s.", "Our DFT code, r²SCAN+rVV10 single point, 4 runs (spin-polarised): from 8 s (8 atoms, 128 k-points, light settings) to 14 s (8 atoms, 1,024 k-points) on 16 vCPUs (AMD EPYC), summing to 43 s.", "Our DFT code, r²SCAN+rVV10 relaxation, 2 runs (4 atoms, spin-polarised): 11 s (392 k-points, 5 steps) and 24 s (2,048 k-points, 4 steps) on 16 vCPUs (AMD EPYC).", "Our DFT code, r²SCAN+rVV10 single point with band energies, 3 runs (8 atoms, 1,024 k-points, spin-polarised): from 18 s (bands at 16 k-points) to 23 s (bands at 338 k-points) on 16 vCPUs, summing to 61 s.", "Our DFT code, r²SCAN+rVV10 single point with density of states (8 atoms, 100 k-points, 800-point k-mesh for the density of states, spin-polarised): 9 s on 16 vCPUs (AMD EPYC).", "Our DFT code, r²SCAN+rVV10+SOC single point with density of states (8 atoms, 100 k-points, 800-point k-mesh for the density of states): 87 s on 16 vCPUs (AMD EPYC).", "Our DFT code, r²SCAN+rVV10+SOC single point with band energies (8 atoms, 100 k-points, bands at 10 k-points): 53 s on 16 vCPUs (AMD EPYC).", "Together these used 79 vCPU-minutes."]}}